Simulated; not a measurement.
{"series": "RuO(tmm)* (tmm is trimethylenemethane, C4H6), on the clean faces of conductors", "what_changes": "the face", "about": "These values are gathered from the members' own records, and the series may have further members that aren't given here. A pair of members is compared in the methods that have both. The methods disagree on it if two put it in opposite orders, each by more than any stated margin, and it's otherwise too close to tell if one is within that margin. Signs are counted likewise. A percentage is null where the mean size is within the margin. Agreement between methods doesn't show that they're right.", "quantities": [{"quantity": "the energy of Ru(solid) + 4 CH4(g) + H2O(g) → RuO(tmm)* + 6 H2(g), in eV", "methods_and_checks": ["Plane-wave PAW DFT. rev-vdW-DF2 made the structures and vibrations, from starts that learned potentials proposed, and r²SCAN+rVV10, optB88-vdW and RPBE are single points on those structures. optB88-vdW is close kin to rev-vdW-DF2, so their agreement shows little, and RPBE has no dispersion, so it binds large fragments too weakly. A star marks what is adsorbed. Each fragment is alone in its cell on a clean face, where a film that grows is crowded and rough. Energies are electronic, with no zero-point energy unless they say so. Against 9 binding energies of H, O and small molecules on Ru, Rh and Ir, derived from measurements, the mean absolute error was 0.33 eV (29% of the mean size) in rev-vdW-DF2, 0.49 (43%) in r²SCAN+rVV10, 0.33 (29%) in optB88-vdW and 0.29 (25%) in RPBE. In rev-vdW-DF2, all of them were too strong. RPBE's error is mostly that of NH₃ and two alkanes, which it binds too weakly or not at all. In rev-vdW-DF2, 7 differences between them of over 0.2 eV (0.61 on average) were 25% off, and 100% had the right sign. So rev-vdW-DF2 missed our pass mark (0.2 eV and 25%, with differences under 50% off and 85% right in sign). Trends between faces are barely tested. No measured case had a halogen, a precursor or a large ligand, or was on Mo or a compound. In all 26 whole reactions that were checked against tabulated enthalpies (of metal halides, carbonyls and RuO₄), all four methods put the way from the gaseous precursor to the film too far uphill, by a mean 1.6 to 1.9 eV a molecule (47% to 57% of the mean size). Their spread doesn't show this error, and how it's shared among the steps is unknown."], "members": [{"member": "Ru(0001)", "rev-vdW-DF2": 3.29, "r²SCAN+rVV10": 3.45, "optB88-vdW": 3.34, "RPBE": 5.33}, {"member": "Ru(10-11)", "rev-vdW-DF2": 2.32, "r²SCAN+rVV10": 2.45, "optB88-vdW": 2.32, "RPBE": 4.33}, {"member": "Ru(10-15)", "rev-vdW-DF2": 1.63, "r²SCAN+rVV10": 1.74, "optB88-vdW": 1.63, "RPBE": 3.51}], "agreement": {"margin": 0.05, "all methods but RPBE": {"on_each_member's_sign": {"agree": 3, "disagree": 0}, "on_each_pair's_order": {"agree": 3, "disagree": 0}}, "all methods": {"on_each_member's_sign": {"agree": 3, "disagree": 0}, "on_each_pair's_order": {"agree": 3, "disagree": 0}}, "r²SCAN+rVV10 against rev-vdW-DF2": {"on_each_member's_sign": {"agree": 3, "disagree": 0}, "on_each_pair's_order": {"agree": 3, "disagree": 0}, "mean_difference": 0.133, "mean_absolute_difference_as_percent_of_the_mean_size": 5.5, "mean_absolute_difference_in_changes_between_members_as_percent_of_their_mean_size": 3.0}, "optB88-vdW against rev-vdW-DF2": {"on_each_member's_sign": {"agree": 3, "disagree": 0}, "on_each_pair's_order": {"agree": 3, "disagree": 0}, "mean_difference": 0.0167, "mean_absolute_difference_as_percent_of_the_mean_size": 0.7, "mean_absolute_difference_in_changes_between_members_as_percent_of_their_mean_size": 3.0}, "RPBE against rev-vdW-DF2": {"on_each_member's_sign": {"agree": 3, "disagree": 0}, "on_each_pair's_order": {"agree": 3, "disagree": 0}, "mean_difference": 1.98, "mean_absolute_difference_as_percent_of_the_mean_size": 81.9, "mean_absolute_difference_in_changes_between_members_as_percent_of_their_mean_size": 9.6}}}]}